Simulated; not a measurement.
{"formula": "CaRh2GaP", "space_group": "I4mm", "property": "band gap", "method": {"name": "HSE06, without phonons or spin–orbit coupling", "program": "dft", "known_error": "In our tests HSE06 closed several narrow gaps, of up to 0.3 eV, and an optical one of 0.75 eV. A zero can also be false where the real crystal has a lower symmetry."}, "values": {"band_gap_eV": 0.0}, "structure": {"cell": {"a": 4.07, "c": 10.199}, "sites": [["Ca", "2a", 0, 0, 0], ["Rh", "4b", 0, 0.5, 0.2371], ["Ga", "2a", 0, 0, 0.3762], ["P", "2a", 0, 0, 0.6278]], "relaxed_in": "r²SCAN", "starting_structure": "a calculated one from the Open Quantum Materials Database"}, "ground_state": {"method": "r²SCAN", "program": "dft", "energy_above_hull_meV_per_atom": 0, "band_gap_eV": 0.0, "magnetic_order": "none"}, "run_times": {"this_property": ["HSE06 single point with band energies (5 atoms, 243 k-points, bands at 6 k-points): 71 s on 16 vCPUs (AMD EPYC)."]}}